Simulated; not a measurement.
{"formula": "YCoRhGe2", "space_group": "I-4m2", "property": "Bader charges", "method": {"name": "r²SCAN, with Bader's analysis of the density", "program": "our DFT code", "known_error": "In our tests on over 100 crystals, our DFT code's and VASP's mean charges of an element differed by 0.01 e in the median, and by about 0.3 e at most, in perchlorates, where our DFT code's match a calculation with all the electrons."}, "notes": ["A Bader charge is not an oxidation state: in a salt it's usually smaller, and in an alloy it also counts how the atoms share the space.", "Our own script averages the atoms' charges, and gives any maximum of the density on a bond between two like atoms of a non-metal or metalloid to those atoms.", "Electrons between the atoms, as in an electride, count as an atom's unless the density has a maximum there.", "The remaining notes are on the crystal's structure and ground state.", "r²SCAN puts the magnetic metals Cr, Fe and Co too low in energy beside many of their compounds, so one that has been made can seem unstable, most of all where that element is among its competing phases."], "caution": "The crystal's structure or ground state is in some doubt; see the notes after the results.", "values": {"mean_charges_e": {"Y": 1.77, "Co": -0.16, "Rh": -0.89, "Ge": -0.36}, "mean_basin_volumes_Å3": {"Y": 15.4, "Co": 13.9, "Rh": 19.2, "Ge": 17.8}}, "structure": {"cell": {"a": 4.105, "c": 9.977}, "sites": [["Y", "2a", 0, 0, 0], ["Co", "2c", 0, 0.5, 0.25], ["Rh", "2d", 0, 0.5, 0.75], ["Ge", "4e", 0, 0, 0.3729]], "relaxed_in": "r²SCAN", "starting_structure": "a calculated one from the Alexandria database"}, "ground_state": {"method": "r²SCAN", "program": "our DFT code", "energy_above_hull_meV_per_atom": 20, "magnetic_order": "antiferromagnetic"}, "notes_on_the_results": {"notes": ["The remaining notes are on the crystal's structure and ground state.", "Only some starts reach its moments, and DFT often gives such a metal moments that the real one lacks, so this one's may not be real."]}, "run_times": {"this_property": ["Our DFT code, r²SCAN single point with Bader charges (10 atoms, 576 k-points, spin-polarised): 88 s on 16 vCPUs (AMD EPYC)."]}}